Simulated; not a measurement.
{"formula": "YbCmTe3", "space_group": "Cmcm", "property": "relaxed structure and formation energy", "method": {"name": "r²SCAN+rVV10", "program": "dft", "known_error": "On compounds of Pa to Cm in our tests, with or without rVV10, it missed over 50 measured formation enthalpies by 0.07 to 0.08 eV per atom and 147 volumes by 2.2% on average."}, "notes": ["DFT took every step of the relaxation. No distortion of lower symmetry was looked for, except any that an order of spins or orbitals brings, so the crystal may be unstable against one.", "The values with spin–orbit coupling rest on a further run, with no atom moved and the spins started along c. All the others leave it out. With Pa to Cm we haven't tested the coupling's effect on the formation energy against measurement, and it can differ much between functionals and between programs.", "The hull is built from a list of measured and predicted phases of these elements, in the same method. Most of those were relaxed by a learned potential and then loosely by DFT, which in a few left the potential's cell as it was.", "In our tests the cohesive energies of Th to Cm missed by up to 1 eV per atom.", "The density takes Cm's mass number as 247.", "The states at the Fermi level are averaged over about 0.1 eV.", "A label such as Te1 counts that element's sites, in the structure's order.", "Our list of phases has no other structure of this formula, so none was compared.", "Nearly all the compounds of Cm from which the hull is built are copies of like elements' compounds, so a missing competing phase is likelier than usual.", "r²SCAN binds trivalent Yb too weakly, by about 0.6 eV for each Yb atom beyond its usual error, and divalent YbCl₂ by 0.4, in our tests against measurement. It also puts Yb's filled 4f levels too high, which narrows the gap of a compound of divalent Yb or closes it.", "Curium has no stable isotope, so this crystal is radioactive.", "r²SCAN+rVV10 can give a metal moments that are too large, or that the real one lacks, and can choose the wrong order."], "caution": "Some of these results are doubtful; see the notes after them.", "values": {"formation_energy_eV_per_atom": -1.493, "energy_above_hull_meV_per_atom": 73, "cohesive_energy_eV_per_atom": 4.27, "band_gap_eV": 0.0, "states_at_fermi_level_per_eV_per_atom": 0.87, "unenhanced_sommerfeld_coefficient_mJ_per_K2_per_mol_of_atoms": 2.06, "density_g_per_cm3": 8.35, "volume_Å3_per_atom": 31.94, "magnetic_order": "ferromagnetic", "kind_of_order_is_decided_in_this_method": false, "net_moment_μB_per_formula_unit": 6.33, "formation_energy_with_spin_orbit_eV_per_atom": -1.489, "band_gap_with_spin_orbit_eV": 0.0, "states_at_fermi_level_with_spin_orbit_per_eV_per_atom": 1.05, "dimensions_of_bonding": 3, "is_polar": false, "nearest_neighbours_Å": {"Yb–Te": 2.96, "Cm–Te": 3.1}, "neighbours": {"Yb": "6 Te (2 at 2.96 and 4 at 3.07 Å) [YbTe₆ octahedron, angles 85 to 95°]", "Cm": "8 Te (2 at 3.10, 4 at 3.21 and 2 at 3.67 Å)", "Te1": "2 Yb at 2.96 Å and 2 Cm at 3.10 Å", "Te2": "2 Yb at 3.07 Å and 3 Cm (2 at 3.21 and 1 at 3.67 Å)"}, "lowest_mixture_of_other_formulas": [{"formula": "Yb5Te6", "space_group": "C2/m", "share_of_atoms": 0.44, "formation_energy_eV_per_atom": -1.755, "structure_is_from": "our own calculations"}, {"formula": "CmTe2", "space_group": "P4/nmm", "share_of_atoms": 0.36, "formation_energy_eV_per_atom": -1.336, "structure_is_by_analogy": true}, {"formula": "Cm2Te3", "space_group": "Pnma", "share_of_atoms": 0.2, "formation_energy_eV_per_atom": -1.562, "structure_is_by_analogy": true}], "energy_above_that_mixture_meV_per_atom": 73}, "structure": {"cell": {"a": 4.252, "b": 14.122, "c": 10.639}, "sites": [["Yb", "4a", 0, 0, 0], ["Cm", "4c", 0, 0.2485, 0.25], ["Te", "4c", 0, 0.908, 0.25], ["Te", "8f", 0, 0.352, 0.5669]], "relaxed_in": "r²SCAN+rVV10", "before_relaxation": {"source": "a guess, made by putting other elements into another crystal's structure, with its cell estimated from like compounds, by learned potentials and a fit to DFT's volumes", "space_group": "Cmcm", "cell": {"a": 4.32, "b": 15.71, "c": 10.039}, "sites": [["Yb", "4a", 0, 0, 0], ["Cm", "4c", 0, 0.2467, 0.25], ["Te", "4c", 0, 0.8886, 0.25], ["Te", "8f", 0, 0.3554, 0.5739]]}}, "notes_on_the_results": {"notes": ["Through its 6 Te, Yb shares edges with 2 Yb and 6 Cm, and corners with 2 Yb (Yb–Te–Yb 128°) and 4 Cm. Through its 8 Te, Cm shares faces with 2 Cm, edges with 6 Yb and 4 Cm, and corners with 4 Yb.", "The formation energy is relative to fcc Yb, antiferromagnetic distorted double hcp Cm and trigonal Te.", "The magnetic order is undecided, since the lowest states are too close to rank with confidence.", "Spin–orbit coupling's change in the states at the Fermi level is so large that it may come from a sharp peak in the density of states, and is then unreliable.", "With an open 4f shell on Yb, the crystal may really have a gap: in our tests r²SCAN left none in NaYbS₂, to which HSE06 gave 2.2 eV."]}, "run_times": {"relaxation_and_ground_state": ["r²SCAN+rVV10 single point (10 atoms, 48 k-points, spin-polarised): 3.9 min on 4 vCPUs (Intel Xeon).", "r²SCAN+rVV10 single point, 18 runs (spin-polarised): from 49 s (10 atoms, 144 k-points, light settings) to 11 min (20 atoms, 144 k-points) on 16 vCPUs (Intel Xeon), summing to 54 min.", "r²SCAN+rVV10 relaxation, 2 runs (10 atoms, spin-polarised): 3.9 min (144 k-points, 5 steps) and 8.8 min (120 k-points, 8 steps) on 16 vCPUs (Intel Xeon).", "r²SCAN+rVV10 single point with band energies (10 atoms, 288 k-points, bands at 160 k-points, spin-polarised): 3.6 min on 16 vCPUs (Intel Xeon).", "r²SCAN+rVV10 single point with density of states (10 atoms, 81 k-points, 648-point k-mesh for the density of states, spin-polarised): 2.6 min on 16 vCPUs (Intel Xeon).", "r²SCAN+rVV10+SOC single point with density of states (10 atoms, 81 k-points, 648-point k-mesh for the density of states): 11 min on 16 vCPUs (Intel Xeon).", "Together these used 23 vCPU-hours."]}}